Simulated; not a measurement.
{"formula": "Nd2Ru3Ge5", "space_group": "Ibam", "property": "orbital make-up of the electronic states", "method": {"name": "r²SCAN, with Löwdin's projections of the states", "program": "our DFT code", "known_error": "In our tests on 61 crystals, our DFT code and VASP agreed within 0.05 eV on a centre and 1 point on a share nine times in ten, but another choice of orbitals often changes a share by 10 to 60% of itself, and typically moves a centre by 0.1 eV, or by 0.3 for an early metal's d and 0.7 for a metal's p."}, "notes": ["Our DFT code projects the states on free atoms' orbitals, made orthogonal by Löwdin's method, and our own script averages over energy, so counts and shares are approximate.", "A shell's centre is the mean energy of the middle 80% of its filled states, over all its element's atoms, and its marks are the means around their 10% and 90% points. Its count includes its share of the bonds, so a formally empty shell has one too.", "Energies are from the Fermi level, and states are counted down to −12 eV, or −17 for Nd 5d, Ge 4s and Ge 4p. A shell may have gaps between its marks, so its centre is a mean and needn't be a level. Weight in a distant band can pull a mark far out, and the centre too.", "Densities of states are of both spins, and are converged to about 5%, except beside narrow peaks and in dips. Those at the Fermi level are averaged over about 0.1 eV, so beside a steep edge they take in its tail.", "The rest of the states lies in shells that aren't named, such as most elements' outer s, or in no orbital, as between the atoms. Most metals' empty p shells aren't projected on, so their neighbours' counts and shares take in part of that weight.", "The d shell of Nd is wide enough to take in part of the neighbours' states, so its weight in the filled states and at the Fermi level can be too high.", "The remaining notes are on the crystal's structure and ground state.", "Nd is calculated as trivalent, with its 4f electrons held in the core, so their moment and levels are left out. Its PAW file is pslibrary's, regenerated with an added f projector that was set by agreement with VASP."], "caution": "The crystal's structure or ground state is in some doubt; see the notes after the results.", "values": {"filled_shells": {"Nd 5d": {"electrons_per_atom": 2.2, "centre_eV": -2.76, "lower_mark_eV": -8.1, "upper_mark_eV": -0.6}, "Ru 4d": {"electrons_per_atom": 7.5, "centre_eV": -2.4, "lower_mark_eV": -4.8, "upper_mark_eV": -0.8}, "Ge 4s": {"electrons_per_atom": 1.3, "centre_eV": -9.05, "lower_mark_eV": -11.3, "upper_mark_eV": -5.0}, "Ge 4p": {"electrons_per_atom": 2.6, "centre_eV": -3.49, "lower_mark_eV": -7.0, "upper_mark_eV": -1.1}}, "states_at_the_fermi_level_per_eV_per_atom": 0.16, "mean_states_per_eV_per_atom_in_ranges_from_the_fermi_level": {"−1.5 to 0 eV": 0.7, "−0.3 to 0 eV": 0.37, "0 to 0.3 eV": 0.25, "0 to 1.5 eV": 0.39}, "shares_at_the_fermi_level_percent": {"Ru 4d": 45, "Ge 4p": 29, "Nd 5d": 18, "Ge 4s": 3, "the rest": 5}, "states_at_the_fermi_level_per_eV_per_atom_of_its_element": {"Nd 5d": 0.14, "Ru 4d": 0.23, "Ge 4s": 0.01, "Ge 4p": 0.091}}, "structure": {"cell": {"a": 9.948, "b": 12.468, "c": 5.859}, "sites": [["Nd", "8j", 0.2315, 0.3637, 0], ["Ru", "4a", 0, 0, 0.25], ["Ru", "8j", 0.0937, 0.6456, 0], ["Ge", "4b", 0.5, 0, 0.25], ["Ge", "8g", 0, 0.2104, 0.25], ["Ge", "8j", 0.17, 0.0914, 0]], "relaxed_in": "r²SCAN", "starting_structure": "a calculated one from the Open Quantum Materials Database"}, "ground_state": {"method": "r²SCAN", "program": "our DFT code", "energy_above_hull_meV_per_atom": 0, "magnetic_order_without_4f_moments": "none"}, "notes_on_the_results": {"notes": ["Within 1.5 eV of the Fermi level the density of states, per eV and atom and averaged over about 0.1 eV, is highest (1.08) at −1.20 eV. Within 1.5 eV of the Fermi level it is lowest (0.15) at +0.05 eV.", "The remaining notes are on the crystal's structure and ground state.", "Learned potentials relaxed some other structures of this formula and put them higher, and DFT didn't calculate them, so one may still be lower."]}, "run_times": {"this_property": ["Our DFT code, r²SCAN single point with density of states (20 atoms, 7×7×7 k-mesh, 13×13×13 k-mesh for the density of states): 2.3 min on 16 vCPUs (AMD EPYC)."]}}